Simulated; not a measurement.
{"formula": "BaCoSiO4", "space_group": "P6_3", "property": "effective masses", "method": {"name": "r²SCAN+U without spin–orbit coupling or phonons, as the bare bands' conductivity masses, averaged over each edge's carriers at 300 K", "program": "The DFT code and BoltzTraP2 26.3.1"}, "notes": ["A carrier's mass is the harmonic mean over directions.", "The distance to the next band is the least at one k-point, among the states within 0.1 eV of the edge.", "The masses are averaged over magnetic domains.", "The moments are held in their order, which a real crystal may have lost at 300 K. Another order, even of nearly the same energy, can halve or double a heavy mass.", "These masses can depend strongly on the U, and with the same U two codes differed by a quarter in one of our tests. Real carriers in such a crystal may hop as small polarons, which are left out.", "The remaining notes are on the crystal's structure and ground state.", "In our tests on oxides, the gap in r²SCAN with a U missed measured ones by 0.5 eV on average, and was about as often too wide as too narrow.", "r²SCAN+U can choose the wrong magnetic order, or give one to a crystal that really has none."], "caution": "Some of these results are doubtful; see the notes after them.", "values": {"electron_mass_mₑ": 0.67, "electron_masses_by_direction_mₑ": {"in the ab plane": 0.7, "along c": 0.62}, "electron_density_of_states_mass_mₑ": 0.61, "effective_density_of_conduction_states_at_300_K_per_cm3": 1.2e+19, "conduction_bottom_at": "Γ", "distance_to_the_next_conduction_band_of_its_spin_eV": 0.12, "hole_mass_mₑ": 43, "hole_masses_by_direction_mₑ": {"in the ab plane": 45, "along c": 40}, "hole_density_of_states_mass_mₑ": 17, "effective_density_of_valence_states_at_300_K_per_cm3": 1.8e+21, "valence_top_at": "Γ", "distance_to_the_next_valence_band_of_its_spin_eV": 0.0}, "structure": {"cell": {"a": 9.136, "c": 8.683}, "sites": [["Ba", "2a", 0, 0, 0], ["Ba", "2b", "1/3", "2/3", 0.0322], ["Ba", "2b", "1/3", "2/3", 0.538], ["Co", "6c", 0.0132, 0.3279, 0.2219], ["Si", "6c", 0.013, 0.3414, 0.8245], ["O", "6c", 0.0729, 0.3468, 1.0028], ["O", "6c", 0.0852, 0.2367, 0.7289], ["O", "6c", 0.0951, 0.5371, 0.7673], ["O", "6c", 0.1929, 0.7592, 0.3119]], "relaxed_in": "r²SCAN+U (U = 2.3 eV on Co)", "starting_structure": "a calculated one from the Materials Project"}, "ground_state": {"method": "r²SCAN+U", "program": "dft", "energy_above_hull_meV_per_atom": 17, "magnetic_order": "antiferromagnetic", "kind_of_order_is_decided_in_this_method": false}, "notes_on_the_results": {"notes": ["A check of the slopes at some points suggests that the interpolation makes the holes about 13% too heavy.", "The remaining notes are on the crystal's structure and ground state.", "The magnetic order is undecided, since the lowest states are too close to rank with confidence."], "on_the_method": {"known_error": "We have no test on magnets or on bands as narrow as its holes', whose masses depend strongly on the functional and the U, and whose real carriers often hop as small polarons."}}, "run_times": {"this_property": ["r²SCAN+U single point with band energies, 7 runs (42 atoms, 80 k-points, spin-polarised): from 3.5 min (bands at 63 k-points) to 6.0 min (bands at 160 k-points) on 16 vCPUs (AMD EPYC), summing to 34 min.", "BoltzTraP2, band interpolation and Boltzmann transport (42 atoms, 24 bands, 440 irreducible k-points): 10 s on 4 vCPUs (AMD EPYC).", "Together these used 9.2 vCPU-hours."]}}